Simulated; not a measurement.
{"formula": "Ca3LaRh2", "space_group": "C2/m", "property": "relaxed structure and formation energy", "method": {"name": "r²SCAN", "program": "dft", "known_error": "On alloys and other crystals with few anions or none in our tests, it missed measured formation enthalpies by 0.05 eV per atom and volumes by 1.5% on average. Its competing phases and elements may have used any of our builds. Put on one zero, their energies agreed within 0.13 meV per atom in nine of ten, but about one magnetic run in fifty ended in another state."}, "notes": ["The hull is built from a list of measured and predicted phases of these elements, in the same method. Most of those were relaxed by a learned potential and then loosely by DFT, which in a few left the potential's cell as it was.", "In our tests the cohesive energies of 22 transition metals missed by 0.4 eV per atom on average, and a compound carries its elements' errors in proportion.", "The states at the Fermi level are averaged over about 0.1 eV.", "A label such as Ca1 counts that element's sites, in the structure's order.", "The formation energy is relative to fcc Ca, double hcp La and fcc Rh.", "Our list of phases has no other structure of this formula, so none was compared."], "values": {"formation_energy_eV_per_atom": -0.387, "energy_above_hull_meV_per_atom": 87, "cohesive_energy_eV_per_atom": 3.9, "band_gap_eV": 0.0, "states_at_fermi_level_per_eV_per_atom": 0.55, "unenhanced_sommerfeld_coefficient_mJ_per_K2_per_mol_of_atoms": 1.3, "density_g_per_cm3": 4.79, "volume_Å3_per_atom": 26.84, "magnetic_order": "none", "dimensions_of_bonding": 3, "is_polar": false, "nearest_neighbours_Å": {"Rh–Rh": 2.73, "La–Rh": 2.82, "Ca–Rh": 2.9}, "neighbours": {"Ca1": "3 Rh (2 at 2.90 and 1 at 3.32 Å), 7 Ca at 3.24 to 3.94 Å and 1 La at 3.56 Å", "Ca2": "4 Rh (2 at 2.92, 1 at 3.09 and 1 at 3.20 Å), 5 Ca (2 at 3.24, 2 at 3.28 and 1 at 3.67 Å) and 3 La (1 at 3.65 and 2 at 3.68 Å)", "Ca3": "4 Rh (2 at 3.06, 1 at 3.48 and 1 at 3.49 Å, the nearest two 86° apart), 7 Ca (3 at 3.67, 2 at 3.83 and 2 at 3.94 Å) and 3 La (2 at 3.87 and 1 at 3.93 Å)", "La": "6 Rh (2 at 2.82, 2 at 3.06 and 2 at 3.54 Å), 7 Ca at 3.56 to 3.93 Å and 1 La at 4.00 Å", "Rh1": "7 Ca at 2.92 to 3.49 Å and 2 La at 3.06 Å", "Rh2": "1 Rh at 2.73 Å, 4 La (2 at 2.82 and 2 at 3.54 Å) and 4 Ca (2 at 2.90, 1 at 3.09 and 1 at 3.48 Å)"}, "lowest_mixture_of_other_formulas": [{"formula": "Ca3Rh", "space_group": "Pnma", "share_of_atoms": 0.667, "formation_energy_eV_per_atom": -0.305, "structure_is_by_analogy": true}, {"formula": "LaRh", "space_group": "P6_3/mmc", "share_of_atoms": 0.333, "formation_energy_eV_per_atom": -0.812, "structure_is_from": "Alexandria"}], "energy_above_that_mixture_meV_per_atom": 87}, "structure": {"cell": {"a": 17.173, "b": 4.189, "c": 9.719, "beta": 112.87}, "sites": [["Ca", "4i", 0.0355, 0, 0.1914], ["Ca", "4i", 0.3215, 0, 0.6072], ["Ca", "4i", 0.3366, 0, 0.9945], ["La", "4i", 0.1194, 0, 0.6488], ["Rh", "4i", 0.2396, 0, 0.2504], ["Rh", "4i", 0.4914, 0, 0.3546]], "relaxed_in": "r²SCAN", "before_relaxation": {"source": "a calculated one from the Alexandria database", "space_group": "C2/m", "cell": {"a": 17.265, "b": 4.213, "c": 9.72, "beta": 113.29}, "sites": [["Ca", "4i", 0.0354, 0, 0.1899], ["Ca", "4i", 0.321, 0, 0.6083], ["Ca", "4i", 0.3369, 0, 0.9982], ["La", "4i", 0.1188, 0, 0.6457], ["Rh", "4i", 0.2409, 0, 0.2486], ["Rh", "4i", 0.4936, 0, 0.3534]]}}, "notes_on_the_results": {"notes": ["DFT reaches this structure both by itself and after a learned potential has taken the relaxation's first steps. No distortion of lower symmetry was looked for, except any that an order of spins or orbitals brings, so the crystal may be unstable against one.", "No lower state came from starting with parallel spins."]}, "run_times": {"relaxation_and_ground_state": ["The learned potential PET-MAD, first guess at the structure, which DFT may not use (12 atoms): 11 s on 4 vCPUs (AMD EPYC).", "r²SCAN single point, 3 runs (12 atoms): from 22 s (108 k-points, light settings) to 1.7 min (36 k-points, spin-polarised) on 4 vCPUs (Intel Xeon), summing to 2.8 min.", "r²SCAN single point, 3 runs (12 atoms): from 13 s to 32 s (both of those: 108 k-points, spin-polarised, light settings) on 16 vCPUs (Intel Xeon), summing to 68 s.", "r²SCAN relaxation, 2 runs (12 atoms): 8 s (60 k-points, 5 steps) and 35 s (144 k-points, 8 steps) on 16 vCPUs (Intel Xeon).", "r²SCAN single point with band energies (12 atoms, 144 k-points, bands at 225 k-points): 15 s on 16 vCPUs (AMD EPYC).", "Together these used 45 vCPU-minutes."]}}